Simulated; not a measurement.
{"property": "hyperfine couplings of a paramagnetic defect, as ESR and ENDOR would see them", "host": "4H-SiC", "formula": "SiC", "defect": "B on a site of Si next to S on a site of C", "symbol": "B_Si–S_C", "charge": 0, "spin_S": "1/2", "lies_on": "the hexagonal site of C and the hexagonal site of Si", "method": "Every coupling is calculated by DFT, and not measured, in the plane-wave PAW program VASP 6.6.1 (a patched build), with the tensors as in Szász, Hornos, Marsman and Gali (Phys. Rev. B 88, 075202). Each is under its method's name: the screened hybrid HSE06; DD-PBE0, an unscreened hybrid with a share of 1/ε∞ = 0.151 of exact exchange (with ε∞ from r²SCAN in our DFT code); the meta-GGA r²SCAN; or the GGA PBEsol. With less exact exchange a trapped carrier tends to spread further. The cell has 160 sites, on r²SCAN's lattice from our DFT code, with the Γ point alone, a cutoff of 400 eV and the PAW files B, C, S_GW and Si_GW. The starting structure and the spin came from an earlier search over sites, shapes and spins, in r²SCAN and HSE06 in our DFT code. HSE06 relaxed it at that spin, aiming at forces under 0.05 eV/Å. Each method was then made self-consistent at that one structure and spin, from HSE06's orbitals. To show the one k-point's error, which is probably smaller in the hybrids, PBEsol was also run on a 2×2×2 Monkhorst–Pack mesh. The contact term includes VASP's perturbative term for the core's polarisation at B and C, which VASP finds with a GGA's potential in every method. It leaves out the frozen core's polarisation at S and Si. The calculation is scalar-relativistic, with no spin–orbit coupling, and so has no g shift and no orbital term. It has no vibrations either. Nuclear spins, moments and abundances are from EasySpin's table, after Stone (IAEA INDC(NDS)-0658 and 0650).", "lab_check": "For nuclei other than transition-metal guests' own, the method passed its check against 73 measured couplings of 45 centres: HSE06's median error in a coupling's size was 7%, with 65 within 30%. DD-PBE0's was 7%, r²SCAN's 10% and PBEsol's 19%. HSE06's median error in 16 measured quadrupole couplings' sizes was 8%, and 58 of 71 centres had the point group of their source's model. Signs weren't checked, and many of the measured values were read from abstracts or from others' tables. Another 8 measured centres have no finished calculation.", "known_error": "In tests in HSE06 on a few centres, the largest coupling of the atom with the most spin changed by up to 7% in a cell twice as large (5 centres, in SiC, AlN, Si₃N₄ and HfO₂), by up to 3% with a higher cutoff and finer grids (9 centres), and by under 1% when relaxed further (10). In the first two of those tests, weaker couplings changed by up to 11% and 6%. All of those were at the Γ point. For five more centres in smaller cells of InGaZnO₄, In₂O₃ and ZnO, three of them at a mean-value point, the higher cutoff and finer grids changed none by over 4%. In narrower gaps the spin reaches further, and the errors are larger: for Se⁺ in Si, in PBEsol, 512 sites on a mesh changed the nearest Si's coupling by about 20%, and a weaker one by over a factor of two. Each PAW file was tested on a few small radicals or free ions, against all-electron X2C in PySCF in the same functional, with the coupling's operator by our own code. Each isotope below has VASP's error in a for the worst test with s-like spin, and for the worst with pure p or d spin, whose a comes from polarisation alone, where there was such a test. Those errors are percentages of the all-electron HSE06 value, and a positive one lies on the side away from zero. With p or d spin, much of r²SCAN's and PBEsol's difference from HSE06 in a is this error in the core's treatment, so b and the atoms' spins compare the functionals more fairly. The field gradients weren't tested in that way. Quadrupole couplings of B, Zn, Ga, Ge and In may be somewhat off. Searching 61 defects again, with three times the random moves, found a lower state at 7 of their 183 stable charges (4%).", "definitions": "Couplings are for H = S·A·I, with the state's whole spin S, and include the sign of the isotope's magnetic moment. The isotropic part a is the contact term. The axial part b is half of the dipolar principal value of largest size, so an axial tensor has a + 2b along its axis and a − b across it. At g = 2, 28.0 MHz splits a line by 1 mT. Vzz is the electric field gradient's principal value of largest size, and η is |Vxx − Vyy|/|Vzz|. In the methods other than HSE06, b and Vzz are from the principal values whose axes lie nearest to HSE06's. An atom's spin is the net spin, in electrons, of all the space that is nearer to it than to any other atom, so a vacancy's is shared among its neighbours. The parts by angular momentum are those within its PAW sphere, which misses much of a diffuse orbital and can take in some of a neighbour's. Places are in Å from the defect's middle. They and the axes are in the Cartesian frame of the primitive cell below. A small v is a vacancy.", "notes": ["In HSE06 29% of the net spin lies on the half of the cell's atoms that are furthest from the defect and from its main spins, so the cell is too small for this state, and its couplings would be quite different in a real crystal.", "In PBEsol on the mesh a level is partly filled, or a filled one lies above an empty one, so there the state isn't a gapped ground state at this spin.", "In PBEsol the largest coupling of the atom with the most spin differs between the one k-point and the mesh by 26% of the larger, so the other methods' values may be rough too."], "structure_in_HSE06": {"in_words": "One S lies on a 4-fold site of C, with 1 B at 2.09 Å and 3 Si at 2.18 to 2.23 Å. One B lies 0.31 Å from a 4-fold site of Si, with 3 C at 1.69 Å and 1 S at 2.09 Å. Those two atoms are 2.09 Å apart.", "atoms_as_element_x_y_z_spin": ["S 0.01 0.00 1.04 0.02", "B -0.01 0.00 -1.04 0.00", "C -0.02 1.66 -1.37 0.00", "C 1.42 -0.83 -1.37 0.00", "C -1.45 -0.83 -1.37 0.00", "Si -1.74 -1.00 1.86 0.04", "Si -0.02 2.02 1.87 0.04", "Si 1.80 -1.05 1.90 0.13"]}, "spin_on_all_atoms_by_element": {"HSE06": {"B": 0.0, "C": 0.25, "S": 0.02, "Si": 0.73}, "DD-PBE0": {"B": 0.0, "C": 0.25, "S": 0.02, "Si": 0.73}, "r²SCAN": {"B": 0.0, "C": 0.25, "S": 0.02, "Si": 0.73}, "PBEsol": {"B": 0.0, "C": 0.28, "S": 0.02, "Si": 0.7}, "PBEsol on the mesh": {"B": 0.0, "C": 0.31, "S": 0.02, "Si": 0.67}}, "isotopes": {"³³S": {"I": "3/2", "γ/2π_MHz/T": 3.272, "Q_barn": -0.0678, "natural_abundance_percent": 0.76, "tests_on_radicals": {"with s-like spin": {"all_electron_a_in_HSE06_MHz": 230, "VASP's_error_percent": {"HSE06": 1, "r²SCAN": -3, "PBEsol": 3}}, "with pure p spin": {"all_electron_a_in_HSE06_MHz": 34.3, "VASP's_error_percent": {"HSE06": -1, "r²SCAN": -18, "PBEsol": 18}}, "VASP's_error_in_b_in_HSE06_percent": 0}}, "¹¹B": {"I": "3/2", "γ/2π_MHz/T": 13.663, "Q_barn": 0.04059, "natural_abundance_percent": 80.1, "tests_on_radicals": {"with s-like spin": {"all_electron_a_in_HSE06_MHz": 375, "VASP's_error_percent": {"HSE06": 1, "r²SCAN": 2, "PBEsol": 4}}, "with pure p spin": {"all_electron_a_in_HSE06_MHz": -22.0, "VASP's_error_percent": {"HSE06": 99, "r²SCAN": -81, "PBEsol": 5}}, "VASP's_error_in_b_in_HSE06_percent": 2}}, "²⁹Si": {"I": "1/2", "γ/2π_MHz/T": -8.465, "natural_abundance_percent": 4.6832, "tests_on_radicals": {"with s-like spin": {"all_electron_a_in_HSE06_MHz": -416, "VASP's_error_percent": {"HSE06": 1, "r²SCAN": -5, "PBEsol": 2}}, "with pure p spin": {"all_electron_a_in_HSE06_MHz": -145, "VASP's_error_percent": {"HSE06": 3, "r²SCAN": -15, "PBEsol": 8}}, "VASP's_error_in_b_in_HSE06_percent": -1}}, "¹³C": {"I": "1/2", "γ/2π_MHz/T": 10.708, "natural_abundance_percent": 1.07, "tests_on_radicals": {"with s-like spin": {"all_electron_a_in_HSE06_MHz": 288, "VASP's_error_percent": {"HSE06": 1, "r²SCAN": 9, "PBEsol": 5}}, "with pure p spin": {"all_electron_a_in_HSE06_MHz": 83.2, "VASP's_error_percent": {"HSE06": 5, "r²SCAN": 40, "PBEsol": 19}}, "VASP's_error_in_b_in_HSE06_percent": 3}}}, "about_the_shells": "No symmetry was imposed on the runs. The approximate point group has those of the crystal's operations that keep the nearby atoms within 0.07 Å (0.2 Å in a flexible network, if its bonds match), and the main spins and their couplings within 15%, in HSE06 or on a mesh if one was run. Spins and tensors are averaged over it, since the supercell and its k-point often have less symmetry than the defect. Where they split like nuclei by more than that, the group found is too low. A shell is the nuclei of one element that lie about as far from the defect's middle and whose principal values match within about 5% of the largest, by symmetry or by chance. Its values are their mean, and its place, neighbours and axis are those of one of them. Only the defect's own atoms, those with the most spin and the most strongly coupled are given, and none that lies nearly as close to the defect's image in the next cell. The values are for one frozen structure, whose spin can be gathered on fewer atoms than ESR finds. A real centre that hops or tunnels between like distortions shows their average, and one on another of the host's sites may differ.", "approximate_point_group": "Cs", "shells": [{"nucleus": "³³S", "count": 1, "role": "the defect's own", "place_Å": "0.01 0.00 1.04", "from_the_nearest_atom_with_the_most_spin_Å": 2.23, "neighbours": "1 B at 2.09 Å and 3 Si at 2.18 to 2.23 Å", "spin_on_each_atom": {"HSE06": 0.023, "DD-PBE0": 0.023, "r²SCAN": 0.023, "PBEsol": 0.022, "PBEsol on the mesh": 0.018}, "spin_in_its_sphere_in_HSE06": {"s": 0.009, "p": 0.006, "d": 0.002}, "isotropic_a_MHz": {"HSE06": 52.9, "DD-PBE0": 52.0, "r²SCAN": 49.3, "PBEsol": 48.7, "PBEsol on the mesh": 36.6}, "axial_b_MHz": {"HSE06": 1.66, "DD-PBE0": 1.61, "r²SCAN": 1.66, "PBEsol": 1.43, "PBEsol on the mesh": 1.31}, "principal_values_in_HSE06_MHz": [56.3, 51.9, 50.6], "axis_of_b_in_HSE06": "0.23 -0.13 0.96", "quadrupole_coupling_eQVzz/h_MHz": {"HSE06": 2.9, "DD-PBE0": 2.67, "r²SCAN": 2.87, "PBEsol": 2.08, "PBEsol on the mesh": 2.18}, "η_in_HSE06": 0.56}, {"nucleus": "¹¹B", "count": 1, "role": "the defect's own", "place_Å": "-0.01 0.00 -1.04", "from_the_nearest_atom_with_the_most_spin_Å": 3.61, "neighbours": "3 C at 1.69 Å and 1 S at 2.09 Å", "spin_on_each_atom": {"HSE06": 0.001, "DD-PBE0": 0.001, "r²SCAN": 0.001, "PBEsol": 0.001, "PBEsol on the mesh": 0.001}, "isotropic_a_MHz": {"HSE06": 0.15, "DD-PBE0": 0.21, "r²SCAN": 0.18, "PBEsol": 0.37, "PBEsol on the mesh": 0.04}, "core's_part_of_a_in_HSE06_MHz": -0.07, "axial_b_MHz": {"HSE06": 0.13, "DD-PBE0": 0.14, "r²SCAN": 0.13, "PBEsol": 0.16, "PBEsol on the mesh": 0.13}, "principal_values_in_HSE06_MHz": [0.42, 0.05, -0.01], "axis_of_b_in_HSE06": "0.16 -0.09 0.98", "quadrupole_coupling_eQVzz/h_MHz": {"HSE06": 2.9, "DD-PBE0": 2.85, "r²SCAN": 2.87, "PBEsol": 2.69, "PBEsol on the mesh": 2.68}, "η_in_HSE06": 0.02}, {"nucleus": "²⁹Si", "count": 1, "role": "the one with the most spin in HSE06", "place_Å": "1.80 -1.05 1.90", "neighbours": "3 C at 1.83 to 1.84 Å and 1 S at 2.23 Å", "spin_on_each_atom": {"HSE06": 0.127, "DD-PBE0": 0.12, "r²SCAN": 0.142, "PBEsol": 0.1, "PBEsol on the mesh": 0.086}, "spin_in_its_sphere_in_HSE06": {"s": 0.004, "p": 0.043, "d": 0.009}, "isotropic_a_MHz": {"HSE06": -25.6, "DD-PBE0": -23.1, "r²SCAN": -31.8, "PBEsol": -21.0, "PBEsol on the mesh": -13.5}, "axial_b_MHz": {"HSE06": -14.6, "DD-PBE0": -14.0, "r²SCAN": -16.2, "PBEsol": -11.9, "PBEsol on the mesh": -9.76}, "principal_values_in_HSE06_MHz": [-54.9, -11.1, -10.9], "axis_of_b_in_HSE06": "0.79 -0.46 0.41"}, {"nucleus": "¹³C", "count": 1, "caution": "Some of these results are doubtful; see the notes after them.", "place_Å": "1.53 -0.89 3.71", "from_the_nearest_atom_with_the_most_spin_Å": 1.84, "neighbours": "4 Si at 1.84 to 1.89 Å", "spin_on_each_atom": {"HSE06": 0.017, "DD-PBE0": 0.017, "r²SCAN": 0.017, "PBEsol": 0.018, "PBEsol on the mesh": 0.016}, "spin_in_its_sphere_in_HSE06": {"s": 0.005, "p": -0.005}, "isotropic_a_MHz": {"HSE06": 38.5, "DD-PBE0": 38.2, "r²SCAN": 39.7, "PBEsol": 37.6, "PBEsol on the mesh": 20.7}, "core's_part_of_a_in_HSE06_MHz": 2.29, "axial_b_MHz": {"HSE06": -0.59, "DD-PBE0": -0.51, "r²SCAN": -0.59, "PBEsol": -0.25, "PBEsol on the mesh": -0.09}, "principal_values_in_HSE06_MHz": [39.3, 38.8, 37.3], "axis_of_b_in_HSE06": "-0.65 0.38 0.66", "notes_on_the_results": {"caution": ["Between the one k-point and the mesh, PBEsol differs by over a third in this shell's largest hyperfine coupling, so every method is rough there."]}}, {"nucleus": "¹³C", "count": 2, "place_Å": "3.06 1.78 3.68", "from_the_nearest_atom_with_the_most_spin_Å": 3.57, "neighbours": "4 Si at 1.89 Å", "spin_on_each_atom": {"HSE06": 0.006, "DD-PBE0": 0.006, "r²SCAN": 0.006, "PBEsol": 0.007, "PBEsol on the mesh": 0.008}, "spin_in_its_sphere_in_HSE06": {"s": 0.004}, "isotropic_a_MHz": {"HSE06": 32.3, "DD-PBE0": 32.0, "r²SCAN": 31.4, "PBEsol": 32.2, "PBEsol on the mesh": 37.3}, "core's_part_of_a_in_HSE06_MHz": 1.06, "axial_b_MHz": {"HSE06": -0.2, "DD-PBE0": -0.19, "r²SCAN": -0.17, "PBEsol": -0.15, "PBEsol on the mesh": 0.01}, "principal_values_in_HSE06_MHz": [32.6, 32.3, 31.8], "axis_of_b_in_HSE06": "0.88 -0.28 -0.38"}, {"nucleus": "²⁹Si", "count": 1, "caution": "Some of these results are doubtful; see the notes after them.", "place_Å": "-3.10 1.78 1.79", "from_the_nearest_atom_with_the_most_spin_Å": 5.65, "neighbours": "4 C at 1.88 to 1.89 Å", "spin_on_each_atom": {"HSE06": 0.013, "DD-PBE0": 0.013, "r²SCAN": 0.011, "PBEsol": 0.014, "PBEsol on the mesh": 0.011}, "spin_in_its_sphere_in_HSE06": {"s": 0.003, "p": 0.002, "d": 0.001}, "isotropic_a_MHz": {"HSE06": -28.1, "DD-PBE0": -28.9, "r²SCAN": -26.9, "PBEsol": -31.7, "PBEsol on the mesh": -9.25}, "axial_b_MHz": {"HSE06": -0.8, "DD-PBE0": -0.83, "r²SCAN": -0.81, "PBEsol": -0.87, "PBEsol on the mesh": -0.76}, "principal_values_in_HSE06_MHz": [-29.7, -27.3, -27.3], "axis_of_b_in_HSE06": "-0.01 0.01 1.00", "notes_on_the_results": {"caution": ["Between the one k-point and the mesh, PBEsol differs by over a third in this shell's largest hyperfine coupling, so every method is rough there."]}}, {"nucleus": "²⁹Si", "count": 2, "caution": "Some of these results are doubtful; see the notes after them.", "place_Å": "-0.01 -3.56 1.79", "from_the_nearest_atom_with_the_most_spin_Å": 3.1, "neighbours": "4 C at 1.88 to 1.89 Å", "spin_on_each_atom": {"HSE06": 0.017, "DD-PBE0": 0.017, "r²SCAN": 0.017, "PBEsol": 0.017, "PBEsol on the mesh": 0.015}, "spin_in_its_sphere_in_HSE06": {"s": 0.003, "p": 0.004, "d": 0.002}, "isotropic_a_MHz": {"HSE06": -25.5, "DD-PBE0": -25.4, "r²SCAN": -26.2, "PBEsol": -25.8, "PBEsol on the mesh": -10.5}, "axial_b_MHz": {"HSE06": -1.44, "DD-PBE0": -1.44, "r²SCAN": -1.58, "PBEsol": -1.34, "PBEsol on the mesh": -1.14}, "principal_values_in_HSE06_MHz": [-28.3, -24.1, -23.9], "axis_of_b_in_HSE06": "0.03 -0.31 0.95", "notes_on_the_results": {"caution": ["Between the one k-point and the mesh, PBEsol differs by over a third in this shell's largest hyperfine coupling, so every method is rough there."]}}, {"nucleus": "²⁹Si", "count": 1, "place_Å": "3.09 -1.79 4.30", "from_the_nearest_atom_with_the_most_spin_Å": 2.83, "neighbours": "4 C at 1.88 to 1.90 Å", "spin_on_each_atom": {"HSE06": 0.046, "DD-PBE0": 0.044, "r²SCAN": 0.049, "PBEsol": 0.039, "PBEsol on the mesh": 0.033}, "spin_in_its_sphere_in_HSE06": {"p": 0.005, "d": 0.009}, "isotropic_a_MHz": {"HSE06": 4.76, "DD-PBE0": 4.2, "r²SCAN": 4.63, "PBEsol": 0.84, "PBEsol on the mesh": 1.0}, "axial_b_MHz": {"HSE06": -2.03, "DD-PBE0": -1.97, "r²SCAN": -2.16, "PBEsol": -1.73, "PBEsol on the mesh": -1.29}, "principal_values_in_HSE06_MHz": [6.86, 6.71, 0.7], "axis_of_b_in_HSE06": "0.14 -0.08 0.99"}], "agreement_between_methods": {"about": "Each is against HSE06. The overlap is 1 − Σ|s − s′|/Σ(|s| + |s′|) over all atoms, and is 1 where their spins are the same. The counts and the mean are over the shells above that have a principal value of 5 MHz or more in HSE06, and the mean is of the changes' sizes, in the principal value whose axis lies nearest to that of HSE06's largest.", "DD-PBE0": {"overlap_of_the_atoms'_spins": 0.98, "shells_with_the_same_sign_of_a": "7 of 7", "same_strongest_shell": true, "mean_change_in_the_largest_principal_value_percent": 3}, "r²SCAN": {"overlap_of_the_atoms'_spins": 0.97, "shells_with_the_same_sign_of_a": "7 of 7", "same_strongest_shell": false, "mean_change_in_the_largest_principal_value_percent": 5}, "PBEsol": {"overlap_of_the_atoms'_spins": 0.94, "shells_with_the_same_sign_of_a": "7 of 7", "same_strongest_shell": true, "mean_change_in_the_largest_principal_value_percent": 15}}, "host_crystal": {"space_group": "P6_3mc", "primitive_cell_Å": ["3.0779 0.0000 0.0000", "-1.5390 2.6655 0.0000", "0.0000 0.0000 10.0772"], "supercell_matrix": [[0, 4, 0], [2, -1, -1], [-5, -2, 0]], "nearest_image_Å": 12.3}, "run_times": ["a rough start in PBEsol or PBEsol+U, an HSE06 relaxation, and the couplings in HSE06 and then in the three other methods, and in PBEsol on a mesh, in VASP (160 atoms): 5,938 s on 16 vCPUs (AMD EPYC)."]}